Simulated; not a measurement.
{"material": "amorphous SiO₂/largely crystalline HfO₂ with an oxide layer of 75% Ca and 25% Sc", "family": "dipole layers between amorphous silica and largely crystalline hafnia", "design": {"dopant": "Ca", "codopant": "Sc", "share": 25}, "added_cations_1e14_per_cm2": {"Ca": 5.44, "Sc": 1.81}, "method": "Learned potentials made this structure. NEP89 quenched the two films, and PET-MAD relaxed them, and then, with every mass set to 25 u, melted the middle of the stack at 5000 K, held it at 3200 K for 4.5 ps, cooled it to 1400 K in 9 ps and then to 100 K, and relaxed it. r²SCAN at 500 eV (PAW, Γ point, dipole correction) then relaxed it for up to 12 steps, towards 0.12 eV/Å. Atoms tagged 0 stayed where the potentials put them, and those tagged 2 moved as one body. The undoped stacks' and crystalline oxides' values were calculated beforehand in the DFT code, with the same PAW files. A threshold shift is the vacuum step of a blank, which is the same stack with a layer of HfO₂, less this stack's.", "check_against_measurements": "This method missed its check: for six elements, differences between mean shifts were 0.32 V off, where 0.25 was allowed and predicting no change gives 0.44. That supports a large change's direction, and not its size. The other quantities are unchecked. No measured shift was compared for Ca. Measured with Sc alone, in other stacks: −0.05 V for a whole film of its oxide, with fixed charge taken out (Adachi et al., ECS Transactions 11(4), 157, 2007).", "limits": "There is no silicon channel, gate metal or fixed charge, and the layer was put at the interface by hand. The potentials have no explicit long-range electrostatics. PET-MAD's energies favour large dipoles more than r²SCAN's do, so it probably exaggerates differences between layers. The slab's free faces can set its gap. The melt's height is fixed by an assumed volume for each oxide, which the added thickness mostly repeats.", "note": "This is one small glass. Its step scatters from glass to glass by 0.6 to 1.2 V, depending on the layer, so only the mean of many is a prediction. A state's shares are as the DFT code divides it among the atoms, and another division would give other shares.", "zero_of_the_shifts": "The blank only adds HfO₂ to HfO₂, which should shift nothing, yet its vacuum step lies 0.26 ± 0.05 V from that of the stack with no layer, for an unknown cause. So the zero of these shifts is unsure by about that much, and those from the blank were mostly more negative than the measured ones.", "threshold_shift_of_all_cells_V": {"mean": -0.64, "standard_error": 0.078, "cells": 128, "mean_from_the_stack_with_no_layer": -0.376}, "r2SCAN": {"vacuum_step_hafnia_less_silica_eV": -0.269, "slab_gap_eV": 3.637, "highest_filled_state_shares": {"O": 0.95, "Si": 0.02, "Hf": 0.0, "Ca": 0.02, "Sc": 0.0}, "lowest_empty_state_shares": {"O": 0.62, "Si": 0.15, "Hf": 0.0, "Ca": 0.21, "Sc": 0.02}, "threshold_shift_V": -1.371, "largest_force_left_eV_per_angstrom": 0.108, "dopants": {"Ca": {"effective_coordination_number": 4.23, "oxygen_bond_angstrom": 2.308, "share_of_its_oxygens_on_Si": 0.57, "share_of_its_oxygens_on_Hf": 0.43}, "Sc": {"effective_coordination_number": 4.27, "oxygen_bond_angstrom": 2.001, "share_of_its_oxygens_on_Si": 0.38, "share_of_its_oxygens_on_Hf": 0.5}}, "Si_O_Si_bridges": 43, "oxygens_on_one_Si": 10, "O_O_bonds": 0}, "HSE06_on_that_structure": {"vacuum_step_hafnia_less_silica_eV": -0.371, "slab_gap_eV": 4.58}, "structure_from_the_learned_potentials": {"cell_angstrom": [10.5, 10.5, 29.0], "elements": "O O Si O Si O Si O O O O Si O Si O O Si O O O O O O Si O O O O Si O O O Si Si Si O O Si O O Si O Si O O Si Si O O Si O Si Si O Si Si O O O O O O O O O O O Si O O Si Si O O Hf Hf O O O Hf Hf O O O O Hf Hf O Hf O Hf Hf O O O O O O O Hf Hf O O O O O O O O O Hf Hf O O O Hf Hf O O Hf O Hf O O O O Hf O Hf Hf O Hf Hf O O O O O Hf O Hf O O O O O O Ca Ca O O Sc O Ca O O Ca O Sc Ca Ca", "tags": "00001100111011010101000000110000100001011011001110101111010001100100101011122122111212212221211121221111211112211212122221222111222112221212122111111111111111111", "positions_angstrom": [[2.664, 7.051, 7.638], [5.564, 3.476, 8.109], [6.219, 0.589, 7.139], [2.446, 10.055, 9.049], [5.728, 10.412, 14.703], [7.175, 10.203, 10.656], [6.163, 3.412, 6.609], [1.375, 8.033, 5.605], [1.214, 8.031, 10.195], [6.899, 7.11, 10.234], [0.922, 6.038, 11.801], [8.824, 4.387, 7.427], [6.043, 9.335, 13.476], [6.822, 2.774, 14.193], [7.292, 1.156, 8.251], [2.349, 4.679, 13.729], [5.41, 6.345, 6.115], [4.316, 6.867, 10.051], [6.736, 7.254, 5.806], [0.216, 10.387, 10.248], [0.376, 8.959, 7.857], [8.032, 5.595, 8.107], [9.531, 3.603, 8.667], [0.558, 3.048, 8.689], [3.46, 4.846, 8.688], [6.916, 9.828, 6.405], [0.111, 3.708, 12.54], [6.63, 1.17, 14.203], [0.179, 8.973, 6.258], [4.008, 6.889, 5.421], [3.392, 2.081, 8.709], [5.607, 4.732, 5.792], [10.337, 1.371, 10.752], [7.649, 8.38, 6.597], [3.836, 6.4, 8.565], [9.908, 4.815, 6.286], [5.872, 1.86, 6.142], [9.923, 2.564, 13.436], [5.21, 6.528, 7.714], [0.115, 2.202, 14.785], [5.699, 3.357, 11.398], [7.77, 8.082, 8.207], [5.667, 6.306, 10.89], [6.248, 4.822, 10.953], [9.162, 8.438, 5.959], [3.307, 0.58, 8.087], [8.11, 6.843, 9.167], [10.054, 1.247, 12.369], [8.904, 1.668, 10.142], [0.934, 4.253, 6.181], [5.371, 6.995, 12.28], [4.21, 3.451, 8.973], [7.437, 1.099, 9.899], [9.96, 8.212, 12.263], [1.012, 9.347, 9.3], [0.096, 7.262, 11.144], [0.987, 2.714, 5.559], [4.284, 3.363, 10.615], [1.383, 4.032, 7.71], [1.86, 5.415, 5.548], [4.829, 0.07, 7.835], [0.858, 2.547, 10.213], [6.492, 2.166, 10.687], [2.594, 0.757, 6.632], [7.766, 3.491, 6.627], [5.758, 3.285, 13.015], [0.278, 0.039, 5.752], [2.464, 6.873, 6.018], [9.472, 6.787, 10.01], [0.528, 1.597, 7.941], [0.906, 5.022, 13.127], [1.073, 1.298, 6.411], [5.02, 3.475, 19.929], [2.531, 3.688, 19.483], [8.959, 5.016, 19.329], [2.416, 8.721, 23.158], [0.946, 8.724, 21.765], [1.638, 10.365, 16.16], [8.916, 8.732, 21.557], [2.418, 1.719, 23.157], [8.672, 8.956, 19.507], [10.022, 0.015, 19.895], [7.798, 4.975, 17.703], [1.27, 10.472, 23.579], [2.107, 3.538, 16.61], [2.417, 5.217, 23.156], [10.334, 3.47, 22.042], [2.508, 6.612, 18.814], [7.671, 5.222, 23.142], [3.715, 6.969, 23.528], [5.08, 6.971, 22.052], [3.742, 1.897, 19.46], [3.714, 10.47, 23.533], [4.788, 4.79, 17.633], [4.313, 9.13, 17.724], [6.381, 9.828, 16.081], [8.917, 1.721, 21.56], [9.582, 6.972, 16.514], [0.949, 5.219, 21.759], [5.078, 10.471, 22.055], [3.9, 5.22, 19.346], [9.74, 9.071, 17.752], [7.412, 0.064, 19.756], [4.029, 7.493, 15.066], [3.662, 8.725, 21.572], [0.134, 5.136, 18.099], [9.662, 7.037, 19.711], [10.088, 1.801, 17.853], [4.887, 1.725, 17.845], [6.192, 8.722, 21.759], [5.081, 3.47, 22.052], [1.055, 3.278, 18.195], [10.11, 3.397, 19.922], [6.194, 1.719, 21.765], [7.191, 8.604, 18.19], [10.336, 6.971, 22.041], [3.506, 8.476, 19.406], [8.967, 6.974, 23.51], [6.524, 10.469, 23.577], [7.669, 8.722, 23.144], [8.92, 5.223, 21.557], [8.113, 8.334, 16.3], [1.27, 3.471, 23.579], [8.966, 10.474, 23.52], [3.666, 1.718, 21.572], [4.636, 10.451, 19.87], [0.693, 0.052, 17.876], [1.63, 8.95, 18.803], [7.672, 1.72, 23.148], [10.332, 10.474, 22.045], [3.714, 3.466, 23.528], [6.052, 10.47, 18.145], [8.662, 1.724, 19.385], [6.194, 5.222, 21.758], [6.525, 3.474, 23.573], [1.273, 6.968, 23.573], [4.832, 6.99, 19.949], [8.965, 3.473, 23.513], [0.61, 7.208, 17.893], [3.666, 5.217, 21.572], [6.363, 3.478, 17.783], [0.948, 1.722, 21.763], [6.526, 6.973, 23.572], [7.592, 3.427, 19.558], [2.017, 1.336, 18.678], [1.716, 7.519, 16.28], [7.358, 1.574, 17.767], [8.687, 5.1, 15.591], [8.522, 9.865, 12.775], [7.203, 6.881, 15.257], [6.645, 3.502, 15.612], [3.202, 9.024, 16.053], [4.139, 0.129, 14.883], [5.415, 9.126, 11.266], [8.338, 3.03, 13.633], [8.964, 9.264, 14.833], [2.943, 5.487, 15.73], [10.436, 5.681, 14.242], [5.687, 7.413, 14.187], [0.186, 7.846, 14.521], [2.254, 1.892, 15.138]]}, "structure_after_r2SCAN": {"cell_angstrom": [10.5, 10.5, 29.0], "elements": "O O Si O Si O Si O O O O Si O Si O O Si O O O O O O Si O O O O Si O O O Si Si Si O O Si O O Si O Si O O Si Si O O Si O Si Si O Si Si O O O O O O O O O O O Si O O Si Si O O Hf Hf O O O Hf Hf O O O O Hf Hf O Hf O Hf Hf O O O O O O O Hf Hf O O O O O O O O O Hf Hf O O O Hf Hf O O Hf O Hf O O O O Hf O Hf Hf O Hf Hf O O O O O Hf O Hf O O O O O O Ca Ca O O Sc O Ca O O Ca O Sc Ca Ca", "tags": "00001100111011010101000000110000100001011011001110101111010001100100101011122122111212212221211121221111211112211212122221222111222112221212122111111111111111111", "positions_angstrom": [[2.664, 7.051, 7.638], [5.564, 3.476, 8.109], [6.219, 0.589, 7.139], [2.446, 10.055, 9.049], [5.671, 10.476, 14.596], [7.164, 10.195, 10.612], [6.163, 3.412, 6.609], [1.375, 8.033, 5.605], [1.228, 8.036, 10.184], [6.936, 7.116, 10.234], [0.933, 6.03, 11.753], [8.824, 4.387, 7.427], [5.991, 9.386, 13.383], [6.829, 2.829, 14.142], [7.292, 1.156, 8.251], [2.337, 4.734, 13.711], [5.41, 6.345, 6.115], [4.335, 6.897, 10.028], [6.736, 7.254, 5.806], [0.205, 10.394, 10.226], [0.376, 8.959, 7.857], [8.032, 5.595, 8.107], [9.531, 3.603, 8.667], [0.558, 3.048, 8.689], [3.46, 4.846, 8.688], [6.916, 9.828, 6.405], [0.134, 3.703, 12.508], [6.579, 1.235, 14.117], [0.179, 8.973, 6.258], [4.008, 6.889, 5.421], [3.392, 2.081, 8.709], [5.607, 4.732, 5.792], [10.332, 1.377, 10.746], [7.649, 8.38, 6.597], [3.836, 6.4, 8.565], [9.908, 4.815, 6.286], [5.872, 1.86, 6.142], [9.942, 2.572, 13.419], [5.21, 6.528, 7.714], [0.147, 2.204, 14.754], [5.713, 3.381, 11.352], [7.77, 8.082, 8.207], [5.687, 6.314, 10.857], [6.247, 4.821, 10.82], [9.162, 8.438, 5.959], [3.307, 0.58, 8.087], [8.129, 6.843, 9.159], [10.062, 1.249, 12.354], [8.896, 1.676, 10.143], [0.934, 4.253, 6.181], [5.396, 6.983, 12.251], [4.21, 3.451, 8.973], [7.434, 1.099, 9.892], [9.935, 8.21, 12.198], [1.012, 9.351, 9.299], [0.104, 7.25, 11.112], [0.987, 2.714, 5.559], [4.274, 3.359, 10.614], [1.383, 4.032, 7.71], [1.86, 5.415, 5.548], [4.829, 0.07, 7.835], [0.864, 2.542, 10.204], [6.476, 2.164, 10.656], [2.594, 0.757, 6.632], [7.766, 3.491, 6.627], [5.801, 3.381, 12.958], [0.278, 0.039, 5.752], [2.464, 6.873, 6.018], [9.512, 6.766, 9.954], [0.528, 1.597, 7.941], [0.898, 5.035, 13.094], [1.073, 1.298, 6.411], [4.937, 3.598, 19.799], [2.445, 3.808, 19.386], [8.87, 5.145, 19.234], [2.293, 8.85, 23.052], [0.823, 8.853, 21.658], [1.615, 10.485, 16.102], [8.794, 8.861, 21.451], [2.295, 1.848, 23.051], [8.591, 9.082, 19.405], [9.93, 0.14, 19.781], [7.7, 5.108, 17.618], [1.148, 10.602, 23.472], [2.032, 3.648, 16.55], [2.294, 5.346, 23.049], [10.211, 3.6, 21.936], [2.437, 6.725, 18.669], [7.548, 5.352, 23.036], [3.592, 7.099, 23.421], [4.957, 7.101, 21.946], [3.648, 2.019, 19.354], [3.591, 10.6, 23.426], [4.688, 4.905, 17.52], [4.24, 9.231, 17.627], [6.316, 9.906, 15.979], [8.794, 1.851, 21.454], [9.534, 7.066, 16.41], [0.826, 5.349, 21.653], [4.955, 10.6, 21.948], [3.807, 5.344, 19.242], [9.66, 9.178, 17.641], [7.321, 0.186, 19.65], [3.979, 7.578, 14.994], [3.54, 8.854, 21.465], [0.045, 5.252, 18.012], [9.583, 7.166, 19.61], [9.998, 1.913, 17.75], [4.782, 1.829, 17.729], [6.07, 8.852, 21.652], [4.958, 3.6, 21.945], [0.959, 3.388, 18.118], [10.007, 3.517, 19.818], [6.072, 1.849, 21.659], [7.114, 8.712, 18.1], [10.213, 7.101, 21.934], [3.416, 8.604, 19.31], [8.845, 7.104, 23.404], [6.401, 10.599, 23.47], [7.547, 8.852, 23.037], [8.798, 5.353, 21.45], [8.057, 8.43, 16.232], [1.147, 3.601, 23.472], [8.843, 10.604, 23.414], [3.544, 1.848, 21.465], [4.54, 10.57, 19.757], [0.609, 0.17, 17.779], [1.542, 9.061, 18.716], [7.549, 1.85, 23.041], [10.209, 10.604, 21.938], [3.592, 3.596, 23.421], [5.967, 10.579, 18.05], [8.569, 1.846, 19.282], [6.072, 5.352, 21.651], [6.402, 3.604, 23.466], [1.15, 7.098, 23.467], [4.729, 7.112, 19.845], [8.842, 3.602, 23.407], [0.543, 7.32, 17.803], [3.544, 5.347, 21.465], [6.271, 3.592, 17.731], [0.826, 1.852, 21.656], [6.403, 7.103, 23.465], [7.502, 3.551, 19.467], [1.92, 1.452, 18.596], [1.649, 7.626, 16.179], [7.261, 1.697, 17.671], [8.638, 5.186, 15.541], [8.494, 9.875, 12.708], [7.17, 6.962, 15.197], [6.61, 3.578, 15.536], [3.135, 9.12, 15.96], [4.085, 0.2, 14.752], [5.392, 9.121, 11.209], [8.359, 3.039, 13.603], [8.914, 9.324, 14.745], [2.917, 5.584, 15.708], [10.383, 5.701, 14.16], [5.647, 7.468, 14.151], [0.123, 7.877, 14.458], [2.302, 1.99, 15.122]]}, "run_times": ["melt and quench of 2 cells with the learned potential PET-MAD, 64 runs (161 atoms): 2,062 to 7,058 s each on 4 vCPUs (AMD EPYC, Intel Xeon).", "r²SCAN relaxation, 128 runs (161 atoms): 92 to 856 s each on 16 vCPUs (AMD EPYC, Intel Xeon).", "HSE06 single point, 4 runs (161 atoms): 427 to 442 s each on 16 vCPUs (AMD EPYC)."]}